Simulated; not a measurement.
{"material": "amorphous Si₀.₇Sc₀.₃O₁.₈₅ on 4H-SiC", "family": "amorphous insulators on GaN and silicon carbide", "design": {"channel": "4H-SiC", "host": "Si", "guest": "Sc", "share": 0.3, "nitrogen": 0}, "what": "one periodic stack of amorphous Si₀.₇Sc₀.₃O₁.₈₅ and 4H-SiC(0001), with two interfaces", "formula": "Sc12C120H24O86Si148", "method": "Quenched from the melt with the learned potential PET-MAD, and partly relaxed in r²SCAN with the channel's inner planes held. The barriers use this stack's line-up, HSE06 edges for the channel, and dielectric-dependent PBE0 edges for the vibrating glass. The channel is two mirrored halves, whose backs are capped with hydrogen and face each other across a gap.", "check_against_measurements": {"summary": "Barriers for holes were compared with 18 photoemission values from three groups, mostly of simple oxides on GaN. A change of insulator within one group's values was 0.63 eV off, against 1.03 eV for predicting no change, but among the metal oxides alone it was hardly better than predicting no change. Barriers for electrons failed the same check (1.6 eV off, no better than no change), and oxynitrides, the interface's own dipole and the other properties are unchecked.", "properties": {"barrier for holes": {"bar": "missed, with an error in a change of 0.63 eV, where 0.5 was allowed and predicting no change gives 1.03", "least_change_taken_as_resolved": "0.65 eV"}}, "failed": {"barrier for electrons": "an error in a change of 1.63 eV, against a bar of 0.50 and 1.60 for predicting no change"}}, "known_limit": "Against 12 measured cases on GaN and SiC, ten of this method's conduction edges were within about 0.8 eV, as often high as low. MgO's was about 3 eV too low, and that of an oxide of Al and Ti 1.5 eV too high. So a change in the barrier for electrons between insulators was no better than predicting none.", "caveats": ["By our own rule, a cell is partly crystallised if its cations' strongest Bragg peak is over half a perfect crystal's. Glassy ones have 0.15 to 0.4 of it, and some lie between.", "The hybrid's gaps of these glasses can miss those of real films by about 2 eV either way. Silica's is 9.9 eV against a measured 8.9 (Afanas'ev and Stesmans, 2000), and MgO's barriers on GaN are 2.3 eV for holes and 0.1 for electrons, against a measured 1.2 and 2.8 (Supardan and colleagues, 2019)."], "against_photoemission": "This very pair wasn't compared. In the check's SiO₂ on 4H-SiC, the insulator's conduction edge over the channel's valence edge is 0.13 eV above one group's measured value, and the barrier for holes is 0.88 eV above one group's measured value. This design may miss by another amount.", "quench_ps": 13.8, "partly_crystallised": false, "strongest_bragg_peak_of_the_cations": 0.249, "barriers_ev": {"electrons": 2.033, "holes": 3.085}, "r2scan_gap_at_one_k_point_ev": 2.567, "largest_force_left_ev_angstrom": 0.034, "structure_from_learned_potential": {"lattice_angstrom": [[9.228, 5.328, 0.0], [-9.228, 5.328, 0.0], [0.0, 0.0, 48.11]], "sites_fractional": [["Si", 0.9957, 0.4959, 0.5704], ["Si", 0.1683, 0.8312, 0.571], ["Si", 0.998, 0.0026, 0.5685], ["Si", 0.1652, 0.3304, 0.5712], ["Si", 0.3346, 0.671, 0.5701], ["Si", 0.3311, 0.1656, 0.57], ["Si", 0.497, 0.5018, 0.5685], ["Si", 0.6662, 0.8353, 0.5669], ["Si", 0.494, 0.9959, 0.5701], ["Si", 0.664, 0.3394, 0.5685], ["Si", 0.8308, 0.6662, 0.5682], ["Si", 0.8333, 0.1691, 0.5679], ["C", 0.1646, 0.6647, 0.5572], ["C", 0.331, 0.9991, 0.5566], ["C", 0.1662, 0.1658, 0.5564], ["C", 0.3308, 0.5015, 0.5577], ["C", 0.4991, 0.8349, 0.5557], ["C", 0.4959, 0.3338, 0.5561], ["C", 0.6646, 0.6671, 0.5554], ["C", 0.8329, 0.002, 0.5546], ["C", 0.6626, 0.1683, 0.5581], ["C", 0.8321, 0.5005, 0.5557], ["C", 0.0009, 0.834, 0.5582], ["C", 0.0007, 0.3331, 0.5564], ["Si", 0.1663, 0.6662, 0.5178], ["Si", 0.3326, 0.9995, 0.5175], ["Si", 0.1666, 0.1666, 0.5174], ["Si", 0.3325, 0.5003, 0.5177], ["Si", 0.4994, 0.8336, 0.5169], ["Si", 0.499, 0.3333, 0.517], ["Si", 0.6661, 0.6664, 0.5166], ["Si", 0.8337, 0.0007, 0.5163], ["Si", 0.6655, 0.1669, 0.5176], ["Si", 0.8332, 0.4999, 0.5169], ["Si", 0.0008, 0.8335, 0.5177], ["Si", 0.0007, 0.3334, 0.5174], ["C", 0.1667, 0.5, 0.5043], ["C", 0.3333, 0.8333, 0.5043], ["C", 0.1667, 1.0, 0.5043], ["C", 0.3333, 0.3333, 0.5043], ["C", 0.5, 0.6667, 0.5043], ["C", 0.5, 0.1667, 0.5043], ["C", 0.6667, 0.5, 0.5043], ["C", 0.8333, 0.8333, 0.5043], ["C", 0.6667, 1.0, 0.5043], ["C", 0.8333, 0.3333, 0.5043], ["C", 0.0, 0.6667, 0.5043], ["C", 0.0, 0.1667, 0.5043], ["Si", 0.1667, 0.5, 0.4649], ["Si", 0.3333, 0.8333, 0.4649], ["Si", 0.1667, 1.0, 0.4649], ["Si", 0.3333, 0.3333, 0.4649], ["Si", 0.5, 0.6667, 0.4649], ["Si", 0.5, 0.1667, 0.4649], ["Si", 0.6667, 0.5, 0.4649], ["Si", 0.8333, 0.8333, 0.4649], ["Si", 0.6667, 1.0, 0.4649], ["Si", 0.8333, 0.3333, 0.4649], ["Si", 0.0, 0.6667, 0.4649], ["Si", 0.0, 0.1667, 0.4649], ["C", 0.1667, 0.6667, 0.4518], ["C", 0.3333, 0.0, 0.4518], ["C", 0.1667, 0.1667, 0.4518], ["C", 0.3333, 0.5, 0.4518], ["C", 0.5, 0.8333, 0.4518], ["C", 0.5, 0.3333, 0.4518], ["C", 0.6667, 0.6667, 0.4518], ["C", 0.8333, 0.0, 0.4518], ["C", 0.6667, 0.1667, 0.4518], ["C", 0.8333, 0.5, 0.4518], ["C", 0.0, 0.8333, 0.4518], ["C", 0.0, 0.3333, 0.4518], ["Si", 0.1667, 0.6667, 0.4126], ["Si", 0.3333, 0.0, 0.4126], ["Si", 0.1667, 0.1667, 0.4126], ["Si", 0.3333, 0.5, 0.4126], ["Si", 0.5, 0.8333, 0.4126], ["Si", 0.5, 0.3333, 0.4126], ["Si", 0.6667, 0.6667, 0.4126], ["Si", 0.8333, 0.0, 0.4126], ["Si", 0.6667, 0.1667, 0.4126], ["Si", 0.8333, 0.5, 0.4126], ["Si", 0.0, 0.8333, 0.4126], ["Si", 0.0, 0.3333, 0.4126], ["C", 1.0, 0.5, 0.3996], ["C", 0.1667, 0.8333, 0.3996], ["C", 0.0, 0.0, 0.3996], ["C", 0.1667, 0.3333, 0.3996], ["C", 0.3333, 0.6667, 0.3996], ["C", 0.3333, 0.1667, 0.3996], ["C", 0.5, 0.5, 0.3996], ["C", 0.6667, 0.8333, 0.3996], ["C", 0.5, 1.0, 0.3996], ["C", 0.6667, 0.3333, 0.3996], ["C", 0.8333, 0.6667, 0.3996], ["C", 0.8333, 0.1667, 0.3996], ["Si", 1.0, 0.5, 0.3603], ["Si", 0.1667, 0.8333, 0.3603], ["Si", 0.0, 0.0, 0.3603], ["Si", 0.1667, 0.3333, 0.3603], ["Si", 0.3333, 0.6667, 0.3603], ["Si", 0.3333, 0.1667, 0.3603], ["Si", 0.5, 0.5, 0.3603], ["Si", 0.6667, 0.8333, 0.3603], ["Si", 0.5, 1.0, 0.3603], ["Si", 0.6667, 0.3333, 0.3603], ["Si", 0.8333, 0.6667, 0.3603], ["Si", 0.8333, 0.1667, 0.3603], ["C", 0.1667, 0.6667, 0.3472], ["C", 0.3333, 0.0, 0.3472], ["C", 0.1667, 0.1667, 0.3472], ["C", 0.3333, 0.5, 0.3472], ["C", 0.5, 0.8333, 0.3472], ["C", 0.5, 0.3333, 0.3472], ["C", 0.6667, 0.6667, 0.3472], ["C", 0.8333, 0.0, 0.3472], ["C", 0.6667, 0.1667, 0.3472], ["C", 0.8333, 0.5, 0.3472], ["C", 0.0, 0.8333, 0.3472], ["C", 0.0, 0.3333, 0.3472], ["H", 0.1667, 0.6667, 0.3249], ["H", 0.3333, 0.0, 0.3249], ["H", 0.1667, 0.1667, 0.3249], ["H", 0.3333, 0.5, 0.3249], ["H", 0.5, 0.8333, 0.3249], ["H", 0.5, 0.3333, 0.3249], ["H", 0.6667, 0.6667, 0.3249], ["H", 0.8333, 0.0, 0.3249], ["H", 0.6667, 0.1667, 0.3249], ["H", 0.8333, 0.5, 0.3249], ["H", 0.0, 0.8333, 0.3249], ["H", 0.0, 0.3333, 0.3249], ["Si", 0.0014, 0.5056, 0.9994], ["Si", 0.168, 0.8346, 0.0014], ["Si", 0.0042, 0.0035, 0.0002], ["Si", 0.1702, 0.3349, 0.0009], ["Si", 0.3322, 0.6652, 0.9993], ["Si", 0.3361, 0.168, 0.0016], ["Si", 0.4964, 0.4977, 0.9988], ["Si", 0.6685, 0.8307, 0.9975], ["Si", 0.5036, 0.0026, 0.9997], ["Si", 0.6673, 0.333, 0.0007], ["Si", 0.8338, 0.6677, 0.001], ["Si", 0.8306, 0.1679, 0.9988], ["C", 0.1677, 0.6677, 0.0136], ["C", 0.3358, 0.0003, 0.0129], ["C", 0.1683, 0.1683, 0.0143], ["C", 0.333, 0.5005, 0.0137], ["C", 0.5022, 0.8337, 0.0114], ["C", 0.5019, 0.3345, 0.0132], ["C", 0.6657, 0.6656, 0.0122], ["C", 0.8341, 0.001, 0.0112], ["C", 0.6678, 0.1671, 0.0141], ["C", 0.8338, 0.5005, 0.0134], ["C", 0.0008, 0.8362, 0.0137], ["C", 0.0005, 0.3354, 0.011], ["Si", 0.1668, 0.6665, 0.0524], ["Si", 0.334, 0.9999, 0.0524], ["Si", 0.1669, 0.167, 0.0529], ["Si", 0.3333, 0.5001, 0.0524], ["Si", 0.5007, 0.8333, 0.0515], ["Si", 0.5005, 0.3339, 0.0524], ["Si", 0.6661, 0.6665, 0.0518], ["Si", 0.8329, 0.9999, 0.0516], ["Si", 0.6669, 0.1665, 0.0526], ["Si", 0.8334, 0.5, 0.0524], ["Si", 0.0, 0.8341, 0.0526], ["Si", 0.9999, 0.3339, 0.0517], ["C", 0.1667, 0.5, 0.0653], ["C", 0.3333, 0.8333, 0.0653], ["C", 0.1667, 1.0, 0.0653], ["C", 0.3333, 0.3333, 0.0653], ["C", 0.5, 0.6667, 0.0653], ["C", 0.5, 0.1667, 0.0653], ["C", 0.6667, 0.5, 0.0653], ["C", 0.8333, 0.8333, 0.0653], ["C", 0.6667, 1.0, 0.0653], ["C", 0.8333, 0.3333, 0.0653], ["C", 0.0, 0.6667, 0.0653], ["C", 0.0, 0.1667, 0.0653], ["Si", 0.1667, 0.5, 0.1047], ["Si", 0.3333, 0.8333, 0.1047], ["Si", 0.1667, 1.0, 0.1047], ["Si", 0.3333, 0.3333, 0.1047], ["Si", 0.5, 0.6667, 0.1047], ["Si", 0.5, 0.1667, 0.1047], ["Si", 0.6667, 0.5, 0.1047], ["Si", 0.8333, 0.8333, 0.1047], ["Si", 0.6667, 1.0, 0.1047], ["Si", 0.8333, 0.3333, 0.1047], ["Si", 0.0, 0.6667, 0.1047], ["Si", 0.0, 0.1667, 0.1047], ["C", 0.1667, 0.6667, 0.1178], ["C", 0.3333, 0.0, 0.1178], ["C", 0.1667, 0.1667, 0.1178], ["C", 0.3333, 0.5, 0.1178], ["C", 0.5, 0.8333, 0.1178], ["C", 0.5, 0.3333, 0.1178], ["C", 0.6667, 0.6667, 0.1178], ["C", 0.8333, 0.0, 0.1178], ["C", 0.6667, 0.1667, 0.1178], ["C", 0.8333, 0.5, 0.1178], ["C", 0.0, 0.8333, 0.1178], ["C", 0.0, 0.3333, 0.1178], ["Si", 0.1667, 0.6667, 0.157], ["Si", 0.3333, 0.0, 0.157], ["Si", 0.1667, 0.1667, 0.157], ["Si", 0.3333, 0.5, 0.157], ["Si", 0.5, 0.8333, 0.157], ["Si", 0.5, 0.3333, 0.157], ["Si", 0.6667, 0.6667, 0.157], ["Si", 0.8333, 0.0, 0.157], ["Si", 0.6667, 0.1667, 0.157], ["Si", 0.8333, 0.5, 0.157], ["Si", 0.0, 0.8333, 0.157], ["Si", 0.0, 0.3333, 0.157], ["C", 1.0, 0.5, 0.17], ["C", 0.1667, 0.8333, 0.17], ["C", 0.0, 0.0, 0.17], ["C", 0.1667, 0.3333, 0.17], ["C", 0.3333, 0.6667, 0.17], ["C", 0.3333, 0.1667, 0.17], ["C", 0.5, 0.5, 0.17], ["C", 0.6667, 0.8333, 0.17], ["C", 0.5, 1.0, 0.17], ["C", 0.6667, 0.3333, 0.17], ["C", 0.8333, 0.6667, 0.17], ["C", 0.8333, 0.1667, 0.17], ["Si", 1.0, 0.5, 0.2093], ["Si", 0.1667, 0.8333, 0.2093], ["Si", 0.0, 0.0, 0.2093], ["Si", 0.1667, 0.3333, 0.2093], ["Si", 0.3333, 0.6667, 0.2093], ["Si", 0.3333, 0.1667, 0.2093], ["Si", 0.5, 0.5, 0.2093], ["Si", 0.6667, 0.8333, 0.2093], ["Si", 0.5, 1.0, 0.2093], ["Si", 0.6667, 0.3333, 0.2093], ["Si", 0.8333, 0.6667, 0.2093], ["Si", 0.8333, 0.1667, 0.2093], ["C", 0.1667, 0.6667, 0.2224], ["C", 0.3333, 0.0, 0.2224], ["C", 0.1667, 0.1667, 0.2224], ["C", 0.3333, 0.5, 0.2224], ["C", 0.5, 0.8333, 0.2224], ["C", 0.5, 0.3333, 0.2224], ["C", 0.6667, 0.6667, 0.2224], ["C", 0.8333, 0.0, 0.2224], ["C", 0.6667, 0.1667, 0.2224], ["C", 0.8333, 0.5, 0.2224], ["C", 0.0, 0.8333, 0.2224], ["C", 0.0, 0.3333, 0.2224], ["H", 0.1667, 0.6667, 0.2447], ["H", 0.3333, 0.0, 0.2447], ["H", 0.1667, 0.1667, 0.2447], ["H", 0.3333, 0.5, 0.2447], ["H", 0.5, 0.8333, 0.2447], ["H", 0.5, 0.3333, 0.2447], ["H", 0.6667, 0.6667, 0.2447], ["H", 0.8333, 0.0, 0.2447], ["H", 0.6667, 0.1667, 0.2447], ["H", 0.8333, 0.5, 0.2447], ["H", 0.0, 0.8333, 0.2447], ["H", 0.0, 0.3333, 0.2447], ["O", 0.1347, 0.2227, 0.8713], ["Si", 0.6261, 0.8457, 0.6918], ["O", 0.0052, 0.3853, 0.6675], ["O", 0.0555, 0.2361, 0.7036], ["O", 0.2108, 0.1941, 0.9224], ["Si", 0.6619, 0.7964, 0.9303], ["O", 0.8073, 0.8045, 0.9143], ["Si", 0.662, 0.1724, 0.9529], ["O", 0.0422, 0.8215, 0.7548], ["O", 0.6505, 0.9256, 0.9153], ["Si", 0.3191, 0.821, 0.6226], ["O", 0.6845, 0.7466, 0.8509], ["O", 0.0013, 0.5338, 0.9653], ["O", 0.242, 0.3643, 0.6583], ["Sc", 0.857, 0.6127, 0.735], ["Sc", 0.3662, 0.5868, 0.6544], ["Si", 0.2663, 0.5773, 0.8743], ["O", 0.0324, 0.029, 0.9658], ["O", 0.0359, 0.6093, 0.7223], ["Si", 0.3748, 0.1975, 0.6943], ["O", 0.71, 0.5712, 0.7953], ["O", 0.4378, 0.0889, 0.699], ["O", 0.0034, 0.0481, 0.7461], ["Si", 0.2923, 0.3643, 0.7762], ["O", 0.562, 0.2671, 0.8155], ["O", 0.336, 0.1662, 0.604], ["Sc", 0.3482, 0.5253, 0.9405], ["Si", 0.4095, 0.9452, 0.6829], ["Si", 0.1826, 0.1705, 0.9553], ["O", 0.3374, 0.5314, 0.7835], ["Si", 0.822, 0.0013, 0.6129], ["O", 0.1777, 0.3173, 0.966], ["O", 0.56, 0.946, 0.6822], ["O", 0.0632, 0.0616, 0.6611], ["Sc", 0.198, 0.7822, 0.7392], ["O", 0.3537, 0.7009, 0.6039], ["O", 0.3688, 0.9512, 0.6495], ["O", 0.6539, 0.363, 0.6033], ["O", 0.9254, 0.5734, 0.659], ["O", 0.5153, 0.5104, 0.6032], ["O", 0.7919, 0.7774, 0.7485], ["O", 0.6644, 0.5194, 0.6482], ["O", 0.3257, 0.7608, 0.7651], ["O", 0.5205, 0.48, 0.8327], ["O", 0.9759, 0.0097, 0.6027], ["O", 0.5633, 0.2038, 0.8692], ["Si", 0.1314, 0.3661, 0.6816], ["Si", 0.6422, 0.442, 0.8179], ["Sc", 0.1072, 0.6147, 0.6822], ["O", 0.8045, 0.1912, 0.8747], ["O", 0.6342, 0.5189, 0.8823], ["O", 0.1991, 0.32, 0.7477], ["Si", 0.9451, 0.7937, 0.9028], ["O", 0.3728, 0.2111, 0.6605], ["Sc", 0.2024, 0.1939, 0.6335], ["O", 0.522, 0.0274, 0.9657], ["O", 0.9729, 0.4741, 0.6031], ["O", 0.8279, 0.1499, 0.6021], ["O", 0.7741, 0.4868, 0.84], ["O", 0.8072, 0.9975, 0.6454], ["O", 0.4767, 0.4882, 0.966], ["O", 0.0053, 0.7136, 0.9226], ["Si", 0.8976, 0.9451, 0.6653], ["Si", 0.5654, 0.5861, 0.8612], ["O", 0.5798, 0.7654, 0.7779], ["O", 0.8028, 0.9209, 0.6934], ["Si", 0.4611, 0.1573, 0.8414], ["O", 0.8077, 0.172, 0.9647], ["O", 0.3992, 0.9865, 0.8345], ["O", 0.5231, 0.6504, 0.9202], ["O", 0.1423, 0.4583, 0.8537], ["Sc", 0.2756, 0.3296, 0.8404], ["O", 0.5831, 0.82, 0.7247], ["Si", 0.0046, 0.6824, 0.9551], ["O", 0.9079, 0.9032, 0.7948], ["Si", 0.9495, 0.8999, 0.7629], ["O", 0.3204, 0.1651, 0.9677], ["O", 0.6815, 0.8248, 0.9637], ["O", 0.9461, 0.1162, 0.9052], ["Si", 0.4335, 0.8603, 0.8443], ["O", 0.3335, 0.1882, 0.8473], ["O", 0.6535, 0.1862, 0.9199], ["Sc", 0.749, 0.9736, 0.8812], ["O", 0.8739, 0.7901, 0.655], ["O", 0.692, 0.4313, 0.746], ["O", 0.2414, 0.5327, 0.6919], ["O", 0.6781, 0.2323, 0.6479], ["O", 0.2003, 0.5057, 0.9048], ["O", 0.2722, 0.8161, 0.6991], ["Si", 0.7865, 0.5302, 0.8723], ["O", 0.8573, 0.6742, 0.9672], ["Si", 0.8114, 0.6276, 0.6667], ["Si", 0.661, 0.5152, 0.6152], ["O", 0.3224, 0.6516, 0.966], ["O", 0.2551, 0.6931, 0.6479], ["O", 0.1504, 0.8207, 0.9675], ["O", 0.5362, 0.567, 0.7384], ["O", 0.4765, 0.3456, 0.7105], ["O", 0.3185, 0.7448, 0.8673], ["O", 0.2223, 0.1278, 0.712], ["O", 0.8067, 0.6479, 0.602], ["Si", 0.4005, 0.7028, 0.7859], ["O", 0.7841, 0.6214, 0.6991], ["O", 0.9099, 0.6967, 0.8749], ["O", 0.5952, 0.9364, 0.8549], ["O", 0.6847, 0.8547, 0.6007], ["O", 0.5511, 0.7054, 0.6718], ["O", 0.2091, 0.2728, 0.8028], ["Si", 0.5366, 0.4141, 0.741], ["O", 0.4706, 0.9783, 0.6044], ["O", 0.4287, 0.3404, 0.7677], ["O", 0.1876, 0.8263, 0.605], ["O", 0.1708, 0.3165, 0.6042], ["O", 0.0678, 0.9544, 0.893], ["O", 0.412, 0.7555, 0.8174], ["Sc", 0.8709, 0.3766, 0.6384], ["Si", 0.6218, 0.7326, 0.7464], ["Si", 0.0922, 0.1144, 0.8978], ["O", 0.6665, 0.3155, 0.9667], ["Sc", 0.724, 0.7528, 0.809], ["O", 0.8139, 0.4188, 0.8907], ["Si", 0.1219, 0.181, 0.7277], ["Sc", 0.4949, 0.1602, 0.6327], ["O", 0.4016, 0.546, 0.868], ["Si", 0.699, 0.242, 0.8886], ["Sc", 0.0182, 0.3216, 0.8847]]}, "structure_after_r2scan": {"lattice_angstrom": [[9.228, 5.328, 0.0], [-9.228, 5.328, 0.0], [0.0, 0.0, 48.11]], "sites_fractional": [["Si", 0.9965, 0.4957, 0.5705], ["Si", 0.1694, 0.8307, 0.5712], ["Si", 0.9988, 0.0022, 0.5685], ["Si", 0.166, 0.3304, 0.5714], ["Si", 0.3354, 0.6701, 0.5699], ["Si", 0.3319, 0.1649, 0.5698], ["Si", 0.4977, 0.5012, 0.5687], ["Si", 0.6667, 0.8349, 0.5672], ["Si", 0.495, 0.9954, 0.5698], ["Si", 0.6647, 0.3387, 0.5684], ["Si", 0.8312, 0.6654, 0.5684], ["Si", 0.834, 0.1692, 0.568], ["C", 0.1653, 0.6643, 0.5573], ["C", 0.3316, 0.9985, 0.5566], ["C", 0.1666, 0.1656, 0.5565], ["C", 0.3317, 0.5009, 0.5577], ["C", 0.5002, 0.8343, 0.5557], ["C", 0.4968, 0.3337, 0.5561], ["C", 0.6652, 0.6671, 0.5557], ["C", 0.8333, 0.0017, 0.5548], ["C", 0.6635, 0.1679, 0.5581], ["C", 0.8329, 0.5004, 0.5558], ["C", 0.0014, 0.8335, 0.5584], ["C", 0.0012, 0.3329, 0.5566], ["Si", 0.1663, 0.666, 0.5178], ["Si", 0.3326, 0.9993, 0.5175], ["Si", 0.1666, 0.1665, 0.5174], ["Si", 0.3327, 0.5001, 0.5178], ["Si", 0.4996, 0.8335, 0.5169], ["Si", 0.4991, 0.3332, 0.5171], ["Si", 0.666, 0.6664, 0.5168], ["Si", 0.8338, 0.0007, 0.5164], ["Si", 0.6656, 0.1668, 0.5175], ["Si", 0.8334, 0.4999, 0.517], ["Si", 0.0009, 0.8334, 0.5178], ["Si", 0.0008, 0.3334, 0.5175], ["C", 0.1667, 0.5, 0.5043], ["C", 0.3333, 0.8333, 0.5043], ["C", 0.1667, 1.0, 0.5043], ["C", 0.3333, 0.3333, 0.5043], ["C", 0.5, 0.6667, 0.5043], ["C", 0.5, 0.1667, 0.5043], ["C", 0.6667, 0.5, 0.5043], ["C", 0.8333, 0.8333, 0.5043], ["C", 0.6667, 1.0, 0.5043], ["C", 0.8333, 0.3333, 0.5043], ["C", 0.0, 0.6667, 0.5043], ["C", 0.0, 0.1667, 0.5043], ["Si", 0.1667, 0.5, 0.4649], ["Si", 0.3333, 0.8333, 0.4649], ["Si", 0.1667, 1.0, 0.4649], ["Si", 0.3333, 0.3333, 0.4649], ["Si", 0.5, 0.6667, 0.4649], ["Si", 0.5, 0.1667, 0.4649], ["Si", 0.6667, 0.5, 0.4649], ["Si", 0.8333, 0.8333, 0.4649], ["Si", 0.6667, 1.0, 0.4649], ["Si", 0.8333, 0.3333, 0.4649], ["Si", 0.0, 0.6667, 0.4649], ["Si", 0.0, 0.1667, 0.4649], ["C", 0.1667, 0.6667, 0.4518], ["C", 0.3333, 0.0, 0.4518], ["C", 0.1667, 0.1667, 0.4518], ["C", 0.3333, 0.5, 0.4518], ["C", 0.5, 0.8333, 0.4518], ["C", 0.5, 0.3333, 0.4518], ["C", 0.6667, 0.6667, 0.4518], ["C", 0.8333, 0.0, 0.4518], ["C", 0.6667, 0.1667, 0.4518], ["C", 0.8333, 0.5, 0.4518], ["C", 0.0, 0.8333, 0.4518], ["C", 0.0, 0.3333, 0.4518], ["Si", 0.1667, 0.6667, 0.4126], ["Si", 0.3333, 0.0, 0.4126], ["Si", 0.1667, 0.1667, 0.4126], ["Si", 0.3333, 0.5, 0.4126], ["Si", 0.5, 0.8333, 0.4126], ["Si", 0.5, 0.3333, 0.4126], ["Si", 0.6667, 0.6667, 0.4126], ["Si", 0.8333, 0.0, 0.4126], ["Si", 0.6667, 0.1667, 0.4126], ["Si", 0.8333, 0.5, 0.4126], ["Si", 0.0, 0.8333, 0.4126], ["Si", 0.0, 0.3333, 0.4126], ["C", 1.0, 0.5, 0.3996], ["C", 0.1667, 0.8333, 0.3996], ["C", 0.0, 0.0, 0.3996], ["C", 0.1667, 0.3333, 0.3996], ["C", 0.3333, 0.6667, 0.3996], ["C", 0.3333, 0.1667, 0.3996], ["C", 0.5, 0.5, 0.3996], ["C", 0.6667, 0.8333, 0.3996], ["C", 0.5, 1.0, 0.3996], ["C", 0.6667, 0.3333, 0.3996], ["C", 0.8333, 0.6667, 0.3996], ["C", 0.8333, 0.1667, 0.3996], ["Si", 1.0, 0.5, 0.3603], ["Si", 0.1667, 0.8333, 0.3603], ["Si", 0.0, 0.0, 0.3603], ["Si", 0.1667, 0.3333, 0.3603], ["Si", 0.3333, 0.6667, 0.3603], ["Si", 0.3333, 0.1667, 0.3603], ["Si", 0.5, 0.5, 0.3603], ["Si", 0.6667, 0.8333, 0.3603], ["Si", 0.5, 1.0, 0.3603], ["Si", 0.6667, 0.3333, 0.3603], ["Si", 0.8333, 0.6667, 0.3603], ["Si", 0.8333, 0.1667, 0.3603], ["C", 0.1667, 0.6667, 0.3472], ["C", 0.3333, 0.0, 0.3472], ["C", 0.1667, 0.1667, 0.3472], ["C", 0.3333, 0.5, 0.3472], ["C", 0.5, 0.8333, 0.3472], ["C", 0.5, 0.3333, 0.3472], ["C", 0.6667, 0.6667, 0.3472], ["C", 0.8333, 0.0, 0.3472], ["C", 0.6667, 0.1667, 0.3472], ["C", 0.8333, 0.5, 0.3472], ["C", 0.0, 0.8333, 0.3472], ["C", 0.0, 0.3333, 0.3472], ["H", 0.1667, 0.6667, 0.3249], ["H", 0.3333, 0.0, 0.3249], ["H", 0.1667, 0.1667, 0.3249], ["H", 0.3333, 0.5, 0.3249], ["H", 0.5, 0.8333, 0.3249], ["H", 0.5, 0.3333, 0.3249], ["H", 0.6667, 0.6667, 0.3249], ["H", 0.8333, 0.0, 0.3249], ["H", 0.6667, 0.1667, 0.3249], ["H", 0.8333, 0.5, 0.3249], ["H", 0.0, 0.8333, 0.3249], ["H", 0.0, 0.3333, 0.3249], ["Si", 0.0008, 0.5044, 0.9995], ["Si", 0.1669, 0.833, 0.0014], ["Si", 0.0038, 0.0024, 0.0003], ["Si", 0.1698, 0.3336, 0.001], ["Si", 0.3318, 0.6641, 0.9994], ["Si", 0.336, 0.1668, 0.002], ["Si", 0.497, 0.4969, 0.9993], ["Si", 0.6683, 0.8293, 0.9983], ["Si", 0.5024, 0.001, 0.0002], ["Si", 0.6666, 0.332, 0.0011], ["Si", 0.8332, 0.6666, 0.0013], ["Si", 0.8298, 0.1665, 0.9992], ["C", 0.1674, 0.6667, 0.0136], ["C", 0.3348, 0.9987, 0.0131], ["C", 0.1679, 0.1673, 0.0144], ["C", 0.3327, 0.4994, 0.0137], ["C", 0.5019, 0.8325, 0.0115], ["C", 0.5015, 0.3335, 0.0135], ["C", 0.6658, 0.6646, 0.0126], ["C", 0.8339, 0.0001, 0.0113], ["C", 0.6672, 0.1661, 0.0144], ["C", 0.8332, 0.4993, 0.0134], ["C", 0.0004, 0.8354, 0.0137], ["C", 0.0003, 0.3344, 0.0109], ["Si", 0.1667, 0.6663, 0.0524], ["Si", 0.3337, 0.9994, 0.0525], ["Si", 0.1668, 0.1669, 0.0529], ["Si", 0.3331, 0.4998, 0.0524], ["Si", 0.5005, 0.833, 0.0516], ["Si", 0.5004, 0.3337, 0.0524], ["Si", 0.6661, 0.6661, 0.052], ["Si", 0.833, 0.9998, 0.0516], ["Si", 0.6667, 0.1663, 0.0527], ["Si", 0.8332, 0.4997, 0.0524], ["Si", 0.9999, 0.834, 0.0526], ["Si", 0.9999, 0.3339, 0.0517], ["C", 0.1667, 0.5, 0.0653], ["C", 0.3333, 0.8333, 0.0653], ["C", 0.1667, 1.0, 0.0653], ["C", 0.3333, 0.3333, 0.0653], ["C", 0.5, 0.6667, 0.0653], ["C", 0.5, 0.1667, 0.0653], ["C", 0.6667, 0.5, 0.0653], ["C", 0.8333, 0.8333, 0.0653], ["C", 0.6667, 1.0, 0.0653], ["C", 0.8333, 0.3333, 0.0653], ["C", 0.0, 0.6667, 0.0653], ["C", 0.0, 0.1667, 0.0653], ["Si", 0.1667, 0.5, 0.1047], ["Si", 0.3333, 0.8333, 0.1047], ["Si", 0.1667, 1.0, 0.1047], ["Si", 0.3333, 0.3333, 0.1047], ["Si", 0.5, 0.6667, 0.1047], ["Si", 0.5, 0.1667, 0.1047], ["Si", 0.6667, 0.5, 0.1047], ["Si", 0.8333, 0.8333, 0.1047], ["Si", 0.6667, 1.0, 0.1047], ["Si", 0.8333, 0.3333, 0.1047], ["Si", 0.0, 0.6667, 0.1047], ["Si", 0.0, 0.1667, 0.1047], ["C", 0.1667, 0.6667, 0.1178], ["C", 0.3333, 0.0, 0.1178], ["C", 0.1667, 0.1667, 0.1178], ["C", 0.3333, 0.5, 0.1178], ["C", 0.5, 0.8333, 0.1178], ["C", 0.5, 0.3333, 0.1178], ["C", 0.6667, 0.6667, 0.1178], ["C", 0.8333, 0.0, 0.1178], ["C", 0.6667, 0.1667, 0.1178], ["C", 0.8333, 0.5, 0.1178], ["C", 0.0, 0.8333, 0.1178], ["C", 0.0, 0.3333, 0.1178], ["Si", 0.1667, 0.6667, 0.157], ["Si", 0.3333, 0.0, 0.157], ["Si", 0.1667, 0.1667, 0.157], ["Si", 0.3333, 0.5, 0.157], ["Si", 0.5, 0.8333, 0.157], ["Si", 0.5, 0.3333, 0.157], ["Si", 0.6667, 0.6667, 0.157], ["Si", 0.8333, 0.0, 0.157], ["Si", 0.6667, 0.1667, 0.157], ["Si", 0.8333, 0.5, 0.157], ["Si", 0.0, 0.8333, 0.157], ["Si", 0.0, 0.3333, 0.157], ["C", 1.0, 0.5, 0.17], ["C", 0.1667, 0.8333, 0.17], ["C", 0.0, 0.0, 0.17], ["C", 0.1667, 0.3333, 0.17], ["C", 0.3333, 0.6667, 0.17], ["C", 0.3333, 0.1667, 0.17], ["C", 0.5, 0.5, 0.17], ["C", 0.6667, 0.8333, 0.17], ["C", 0.5, 1.0, 0.17], ["C", 0.6667, 0.3333, 0.17], ["C", 0.8333, 0.6667, 0.17], ["C", 0.8333, 0.1667, 0.17], ["Si", 1.0, 0.5, 0.2093], ["Si", 0.1667, 0.8333, 0.2093], ["Si", 0.0, 0.0, 0.2093], ["Si", 0.1667, 0.3333, 0.2093], ["Si", 0.3333, 0.6667, 0.2093], ["Si", 0.3333, 0.1667, 0.2093], ["Si", 0.5, 0.5, 0.2093], ["Si", 0.6667, 0.8333, 0.2093], ["Si", 0.5, 1.0, 0.2093], ["Si", 0.6667, 0.3333, 0.2093], ["Si", 0.8333, 0.6667, 0.2093], ["Si", 0.8333, 0.1667, 0.2093], ["C", 0.1667, 0.6667, 0.2224], ["C", 0.3333, 0.0, 0.2224], ["C", 0.1667, 0.1667, 0.2224], ["C", 0.3333, 0.5, 0.2224], ["C", 0.5, 0.8333, 0.2224], ["C", 0.5, 0.3333, 0.2224], ["C", 0.6667, 0.6667, 0.2224], ["C", 0.8333, 0.0, 0.2224], ["C", 0.6667, 0.1667, 0.2224], ["C", 0.8333, 0.5, 0.2224], ["C", 0.0, 0.8333, 0.2224], ["C", 0.0, 0.3333, 0.2224], ["H", 0.1667, 0.6667, 0.2447], ["H", 0.3333, 0.0, 0.2447], ["H", 0.1667, 0.1667, 0.2447], ["H", 0.3333, 0.5, 0.2447], ["H", 0.5, 0.8333, 0.2447], ["H", 0.5, 0.3333, 0.2447], ["H", 0.6667, 0.6667, 0.2447], ["H", 0.8333, 0.0, 0.2447], ["H", 0.6667, 0.1667, 0.2447], ["H", 0.8333, 0.5, 0.2447], ["H", 0.0, 0.8333, 0.2447], ["H", 0.0, 0.3333, 0.2447], ["O", 0.1412, 0.218, 0.871], ["Si", 0.6325, 0.8427, 0.6921], ["O", 0.0106, 0.3842, 0.6668], ["O", 0.0583, 0.2343, 0.7034], ["O", 0.2161, 0.1894, 0.9225], ["Si", 0.6604, 0.7945, 0.9313], ["O", 0.8061, 0.8074, 0.9135], ["Si", 0.6596, 0.1697, 0.9537], ["O", 0.0545, 0.8112, 0.7524], ["O", 0.6541, 0.9309, 0.9185], ["Si", 0.3232, 0.8198, 0.6222], ["O", 0.6781, 0.7121, 0.8431], ["O", 0.9997, 0.5321, 0.9653], ["O", 0.2458, 0.3607, 0.6583], ["Sc", 0.8661, 0.6024, 0.7339], ["Sc", 0.371, 0.584, 0.6537], ["Si", 0.2699, 0.5651, 0.8734], ["O", 0.0331, 0.0281, 0.9659], ["O", 0.0429, 0.5969, 0.7214], ["Si", 0.3802, 0.1953, 0.6928], ["O", 0.713, 0.5434, 0.7944], ["O", 0.4433, 0.0875, 0.6982], ["O", 0.0105, 0.0374, 0.7442], ["Si", 0.2994, 0.3455, 0.7753], ["O", 0.5711, 0.2436, 0.8153], ["O", 0.3369, 0.1641, 0.6038], ["Sc", 0.3511, 0.5235, 0.9412], ["Si", 0.4157, 0.9425, 0.6828], ["Si", 0.1838, 0.1684, 0.9554], ["O", 0.3506, 0.5099, 0.786], ["Si", 0.8243, 0.0025, 0.6131], ["O", 0.179, 0.3153, 0.9659], ["O", 0.5667, 0.9447, 0.6837], ["O", 0.0689, 0.0579, 0.6611], ["Sc", 0.2073, 0.7627, 0.7391], ["O", 0.356, 0.6992, 0.6038], ["O", 0.3761, 0.948, 0.6495], ["O", 0.6546, 0.3609, 0.6034], ["O", 0.9274, 0.5707, 0.6586], ["O", 0.5155, 0.5078, 0.6036], ["O", 0.8002, 0.7659, 0.7505], ["O", 0.6662, 0.5172, 0.6484], ["O", 0.3274, 0.7316, 0.7657], ["O", 0.5122, 0.4383, 0.8317], ["O", 0.9779, 0.011, 0.6029], ["O", 0.5637, 0.1948, 0.8697], ["Si", 0.1351, 0.3638, 0.6813], ["Si", 0.646, 0.4181, 0.8175], ["Sc", 0.1114, 0.612, 0.6809], ["O", 0.8066, 0.1912, 0.8768], ["O", 0.6287, 0.5118, 0.8808], ["O", 0.2032, 0.3125, 0.7474], ["Si", 0.942, 0.7903, 0.9023], ["O", 0.3759, 0.2073, 0.6591], ["Sc", 0.2036, 0.1915, 0.6327], ["O", 0.5197, 0.0252, 0.9663], ["O", 0.9753, 0.4754, 0.6033], ["O", 0.8287, 0.1506, 0.6024], ["O", 0.7746, 0.4714, 0.8407], ["O", 0.8144, 0.0017, 0.6456], ["O", 0.4792, 0.488, 0.9664], ["O", 0.0001, 0.7098, 0.9225], ["Si", 0.9024, 0.9438, 0.6648], ["Si", 0.5589, 0.5632, 0.8567], ["O", 0.5864, 0.7504, 0.778], ["O", 0.8092, 0.9185, 0.6932], ["Si", 0.4681, 0.1368, 0.8411], ["O", 0.8054, 0.1695, 0.9652], ["O", 0.4203, 0.9703, 0.8348], ["O", 0.5237, 0.651, 0.9201], ["O", 0.1327, 0.4558, 0.8544], ["Sc", 0.279, 0.2967, 0.8385], ["O", 0.5937, 0.8137, 0.7251], ["Si", 0.0021, 0.68, 0.955], ["O", 0.9381, 0.8957, 0.7941], ["Si", 0.9673, 0.8934, 0.7617], ["O", 0.3208, 0.1636, 0.9681], ["O", 0.6823, 0.8185, 0.9646], ["O", 0.9567, 0.1194, 0.9062], ["Si", 0.4499, 0.8428, 0.8449], ["O", 0.3286, 0.1512, 0.8456], ["O", 0.6491, 0.1826, 0.9207], ["Sc", 0.7582, 0.9808, 0.8853], ["O", 0.8744, 0.7881, 0.6541], ["O", 0.6987, 0.4192, 0.7435], ["O", 0.2458, 0.5308, 0.6914], ["O", 0.6795, 0.2304, 0.6481], ["O", 0.2109, 0.4943, 0.9043], ["O", 0.2794, 0.8122, 0.6992], ["Si", 0.7832, 0.525, 0.8723], ["O", 0.8558, 0.6725, 0.9674], ["Si", 0.8152, 0.627, 0.6663], ["Si", 0.6616, 0.5128, 0.6154], ["O", 0.3221, 0.6489, 0.9661], ["O", 0.2608, 0.6918, 0.6478], ["O", 0.1475, 0.818, 0.9675], ["O", 0.5452, 0.5582, 0.7385], ["O", 0.4839, 0.3454, 0.7082], ["O", 0.3319, 0.7354, 0.8683], ["O", 0.2296, 0.128, 0.7106], ["O", 0.8062, 0.6456, 0.6022], ["Si", 0.4081, 0.6812, 0.7868], ["O", 0.7942, 0.6266, 0.6989], ["O", 0.9048, 0.6927, 0.8745], ["O", 0.6101, 0.9112, 0.8563], ["O", 0.6865, 0.8558, 0.6011], ["O", 0.5546, 0.7033, 0.672], ["O", 0.2135, 0.2437, 0.8007], ["Si", 0.5439, 0.4042, 0.7392], ["O", 0.4735, 0.9769, 0.6042], ["O", 0.4335, 0.3217, 0.7651], ["O", 0.1908, 0.8259, 0.6052], ["O", 0.1723, 0.318, 0.6045], ["O", 0.0674, 0.9501, 0.8928], ["O", 0.4188, 0.7362, 0.8181], ["Sc", 0.8722, 0.3722, 0.6379], ["Si", 0.6308, 0.7234, 0.7463], ["Si", 0.0991, 0.1125, 0.8977], ["O", 0.6649, 0.3133, 0.9672], ["Sc", 0.7466, 0.7375, 0.8046], ["O", 0.8088, 0.418, 0.8923], ["Si", 0.1267, 0.1762, 0.7266], ["Sc", 0.4978, 0.1576, 0.6318], ["O", 0.3964, 0.5256, 0.864], ["Si", 0.6988, 0.2415, 0.8899], ["Sc", 0.024, 0.3203, 0.885]]}, "definitions": "The barrier for holes is the channel's valence edge less the insulator's, and that for electrons is the insulator's conduction edge less the channel's. By our own rule, the glass's valence edge passes over one filled level for every 20 anions, which in oxides usually puts it 0.2 to 0.7 eV under the highest, and with nitrogen can put it further. Its conduction edge passes over up to as many empty levels that are spread over fewer than ten atoms.", "run_times": ["r²SCAN and HSE06 on the channel's crystal (8 atoms): 8 s on 16 vCPUs (Intel Xeon).", "melt, quench and vibrations of the glass with PET-MAD, 6 runs (114 atoms): 978 to 2,525 s each on 4 vCPUs (AMD EPYC, Intel Xeon).", "r²SCAN relaxation of the glass in the DFT code, 6 runs (114 atoms): 125 to 663 s each on 16 vCPUs (AMD EPYC, Intel Xeon).", "levels of the glass in the DFT code, once with HSE06 and twice with dielectric-dependent PBE0, 6 runs (114 atoms): 268 to 544 s each on 16 vCPUs (AMD EPYC, Intel Xeon).", "melt and quench of the insulator on the channel with PET-MAD, 10 runs (294 atoms): 718 to 2,287 s each on 16 vCPUs (AMD EPYC, Intel Xeon).", "r²SCAN relaxation of the stack in the DFT code, 10 runs (390 atoms): 190 to 456 s each on 16 vCPUs (AMD EPYC, Intel Xeon)."]}